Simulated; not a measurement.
{"fragment": "CH3", "formula": "CH3", "covered_by": "dmap*, 4 in the cell, or 2.4 a nm²", "abbreviations": {"dmap": "1-dimethylamino-2-propoxide, C5H12NO"}, "face": "NiAl(110)", "about": "Part of a network of reactions for the thermal atomic layer deposition of NiAl on itself. The slab was cut from the crystal at rev-vdW-DF2's lattice (a = 2.881 Å), and is 6.2 Å thick, with its lowest 50% of atoms held and Al and Ni outermost. In rev-vdW-DF2 it had the lowest surface energy of 8 endings of 5 low-index faces that aren't polar, each in its smallest cell, at chemical potentials midway between those of the film's equilibria with its two neighbouring solids. In rev-vdW-DF2's tests of this slab with Cl, CO and an adatom, a finer k-mesh than the energies' moved an energy of adsorption by up to 0.02 eV (1.2%), a wider cell (where the site was the same) by 0.01 eV (1.1%), and more held layers by 0.04 eV (2.9%), where the percentages are of those energies' mean size.", "method": "Plane-wave PAW DFT in our DFT code. rev-vdW-DF2 made the structures and vibrations, from starts that learned potentials proposed, and r²SCAN+rVV10, optB88-vdW and RPBE are single points on those structures. optB88-vdW is close kin to rev-vdW-DF2, so their agreement shows little. RPBE has no dispersion, so it binds large fragments too weakly, to the slab and to each other. A star marks what is adsorbed. Energies are electronic, with no zero-point energy unless they say so. PET-MAD ran with D3 dispersion. The slab is Al56Ni56, with its lowest 56 atoms held, in a cell of 1.64 nm² by 25 Å, with a dipole correction. Its k-mesh is 2×2 shifted for structures and 3×3 for energies, which are extrapolated from a Gaussian smearing of 0.2 eV. Each energy had a search for lower electronic states. rev-vdW-DF2's also tested for a magnet, and the other methods have spin only where it found one. In a bond or a structure the slab's atoms are marked (s) and the layer's (l), and z is from the slab's highest atom under the layer alone. Atoms count as bonded within 1.22 times the sum of their covalent radii plus 0.1 Å, and hollows of different stacking aren't told apart. Wavenumbers are with the slab held still, so by the reduced mass the stretch of a bond to one of its atoms is too low, by up to about half where that atom is much the lighter. The layer is held still too, so the stretch of a heavy atom's bond to one of its light atoms can be several times too low. The layer's copies are spectators, and whatever the equation names is added to them. Every structure has that same count, which stay whole on the slab but are arranged anew, and its energy is taken against the layer alone, as its own search arranged it, which needn't be the lowest way. What is added can squeeze the spectators into the rest of a small cell, which can cost more than on a wide face at this coverage. Only a metal atom that is added, bare or in a complex, may bond to spectators, and not if one of its ligands is their like. Any other bond to one counts as another species, and so as another step. Whether such a layer would form, or last at a process's temperature, isn't tested here.", "the_layer_alone_in_rev-vdW-DF2": {"copies_by_their_bonds": {"N to 1 Al; O to 1 Al and 1 Ni": 2, "N to 1 Al; O to 1 Al": 1, "O to 2 Al": 1}}, "known_errors": ["Against 9 binding energies of H, O and small molecules on Ru, Rh and Ir, derived from measurements, the mean absolute error was 0.33 eV (29% of the mean size) in rev-vdW-DF2, 0.49 (43%) in r²SCAN+rVV10, 0.33 (29%) in optB88-vdW and 0.29 (25%) in RPBE. In rev-vdW-DF2, all of them were too strong. RPBE's error is mostly that of NH₃ and two alkanes, which it binds too weakly or not at all. In rev-vdW-DF2, 7 differences between them of over 0.2 eV (0.61 on average) were 25% off, and 100% had the right sign. So rev-vdW-DF2 missed our pass mark (0.2 eV and 25%, with differences under 50% off and 85% right in sign). Trends between faces are barely tested. No measured case had a halogen, a precursor or a large ligand, or was on Mo or a compound.", "That check is of clean faces. Among spectators only two values were checked, water's binding among O on Ru and CO's barrier to burning among O on Rh (with 0.44 of a layer, against the measured 0.5), and the mean absolute error was 0.18 eV (20% of the mean size) in rev-vdW-DF2, 0.33 (37%) in r²SCAN+rVV10, 0.18 (21%) in optB88-vdW and 0.27 (30%) in RPBE. These are too few for a pass.", "A lower arrangement may exist. A fragment that is no step's reactant has seldom had such a start.", "Of 161 random states and tops on covered faces, a search twice as long from another seed found one lower by over 0.1 eV for 29 (18%), by 1.12 eV at most, and only a higher one for 25. It found one for 1 of the 2 that had none.", "In 14 random cases with no spin in the narrower cells, VASP's r²SCAN+rVV10 gave the saddles' heights over their two ends within 0.008 eV of this program's on average (1.0% of their mean size), and 0.04 eV at worst."], "search": "The learned potential PET-MAD relaxed 70 starts, and then 32 changes to the lowest. Some were set aside, as a spectator broke up (16 starts). Another learned potential relaxed the lowest again. DFT relaxed 4 of the proposed structures.", "reaction": "CH3(g) → CH3*", "its_energy_eV": {"covered": {"rev-vdW-DF2": -1.55, "r²SCAN+rVV10": -1.58, "optB88-vdW": -1.46, "RPBE": -0.74, "range": "0.84 eV, 63% of their mean size (0.12 eV without RPBE)", "signs": "agree"}, "clean": {"rev-vdW-DF2": -1.69, "r²SCAN+rVV10": -1.69, "optB88-vdW": -1.59, "RPBE": -1.12}}, "rise_from_the_clean_face_eV": {"rev-vdW-DF2": 0.14, "r²SCAN+rVV10": 0.11, "optB88-vdW": 0.13, "RPBE": 0.38, "range": "0.27 eV, 142% of their mean size (0.03 eV without RPBE)", "signs": "agree"}, "in_rev-vdW-DF2": {"bonded": "C to 1 Al and 2 Ni", "bonded_on_the_clean_face": "C to 1 Al and 2 Ni", "bonds_to_the_slab_Å": {"C1–Al(s)": [2.06], "C1–Ni(s)": [2.21, 2.27]}, "own_bonds_Å": {"C1–H2": 1.11, "C1–H3": 1.11, "C1–H4": 1.13}, "bader_charge_e": -0.62, "bader_charges_e": {"C1": -0.76, "H2": 0.04, "H3": 0.1, "H4": -0.01}, "work_function_eV": {"the_layer_alone": 3.0, "with_it": 2.96}, "wavenumbers_cm-1": "230 301 419 474 562 629 1211 1278 1370 2681 2792 2911", "to_the_nearest_spectators_Å": ["H2–H(l) 1.77", "H4–H(l) 2.01", "H3–N(l) 2.18"], "structure_Å": "C1 0.00 0.00 0.95; H2 1.05 -0.11 1.28; H3 -0.46 0.74 1.65; H4 -0.49 -0.98 1.22; Al(s) -0.80 1.18 -0.54; Ni(s) 1.50 0.16 -0.66; Ni(s) -0.78 -1.44 -0.62; H(l) 2.16 0.25 2.61; H(l) -0.43 -2.19 2.82; N(l) -1.32 1.99 3.22"}, "notes": ["Some of the clean face's values are from a cell of another width."], "run_times": ["a search for a fragment's layers with the learned potential PET-MAD (283 atoms): 6,608 s on 16 vCPUs (AMD EPYC).", "anneals by molecular dynamics, and relaxations with a learned potential, and not DFT (188 atoms): 114 s on one shared H100.", "relaxations with a learned potential, and not DFT, 2 runs (188 to 192 atoms): 2 s each on one shared H100.", "rev-vdW-DF2 relaxation of a slab in our DFT code, 9 runs (188 to 192 atoms): 220 to 698 s each on 16 vCPUs (AMD EPYC, Intel Xeon).", "rev-vdW-DF2 single point on a slab in our DFT code, with a search for lower electronic states, 7 runs (188 to 192 atoms): 45 to 2,565 s each on 16 vCPUs (AMD EPYC, Intel Xeon).", "a search for a fragment's poses with the learned potential PET-MAD (116 atoms): 153 s on 16 vCPUs (AMD EPYC).", "a search for a fragment's poses among spectators with the learned potential PET-MAD (192 atoms): 844 s on 16 vCPUs (AMD EPYC).", "r²SCAN+rVV10 single point on a slab in our DFT code, with a search for lower electronic states, 3 runs (188 to 192 atoms): 256 to 936 s each on 16 vCPUs (AMD EPYC, Intel Xeon).", "optB88-vdW single point on a slab in our DFT code, with a search for lower electronic states, 3 runs (188 to 192 atoms): 118 to 238 s each on 16 vCPUs (AMD EPYC, Intel Xeon).", "RPBE single point on a slab in our DFT code, with a search for lower electronic states, 3 runs (188 to 192 atoms): 70 to 117 s each on 16 vCPUs (AMD EPYC, Intel Xeon).", "rev-vdW-DF2 force constants of an adsorbate by finite differences in our DFT code (192 atoms): 1,848 s on 16 vCPUs (Intel Xeon)."]}